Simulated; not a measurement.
{"formula": "MnGa", "space_group": "P4/mmm", "property": "core-level shift in X-ray photoemission", "of": {"line": "Ga 2p", "reference": "gallium, in space group 64"}, "method": {"name": "r²SCAN without spin–orbit coupling, with a core electron lifted to the Fermi level on one atom in a supercell of 32 atoms, and the valence electrons relaxed (ΔSCF). Our own script subtracts the reference crystal's result", "program": "VASP 6.6.1", "known_error": "Our only tests on magnets were ten lines of Fe, Co, Ni, NiO, Co₃Sn₂S₂, CuBi₂O₄ and VN (to which r²SCAN gives moments), of which divalent Cu's lay 1.5 eV below the measured one, and the others from 0.7 below to 0.4 above, while in ionic oxides without moments most lines were about 1 eV too high."}, "notes": ["A positive shift is a higher binding energy than the reference's. The initial-state part is from the level's depth in the ground state, and the screening part is positive where the hole is screened less well than in the reference. Satellites, vibrations and surfaces are left out.", "The level's depth is from the crystal's own cell, and the screening part from two runs of the supercell with the same settings, with the hole and without. There the hole's atom is a species of its own, and the others may have softer PAW files.", "The reference was calculated at its measured structure.", "The remaining notes are on the crystal's structure and ground state.", "r²SCAN can give a metal moments that are too large, or that the real one lacks, and can choose the wrong order.", "r²SCAN's large moments on Mn made several metals' volumes over 5% too large in our tests."], "caution": "The crystal's structure or ground state is in some doubt; see the notes after the results.", "values": {"binding_energy_from_the_fermi_level_eV": 1116.31, "binding_energy_shift_eV": -0.09, "initial_state_part_eV": -0.16, "screening_part_eV": 0.07, "counted_from": "the Fermi level", "reference_counted_from": "the Fermi level"}, "structure": {"cell": {"a": 2.78, "c": 3.654}, "sites": [["Mn", "1a", 0, 0, 0], ["Ga", "1d", 0.5, 0.5, 0.5]], "relaxed_in": "r²SCAN", "starting_structure": "a calculated one from the Materials Project"}, "ground_state": {"method": "r²SCAN", "program": "our DFT code", "energy_above_hull_meV_per_atom": 0, "magnetic_order": "antiferromagnetic"}, "notes_on_the_results": {"notes": ["The spins were started in the crystal's antiferromagnetic order. The reference, gallium, is calculated with no moments allowed, so any shift includes what the moments themselves do.", "The remaining notes are on the crystal's structure and ground state.", "Against the structure on which the magnetic orders were first compared, the lowest one's relaxation strains the crystal by up to 3.6%."]}, "run_times": {"this_property": ["VASP, r²SCAN ground state with its core levels, 2 runs (4 atoms): 2.0 min (2,700 k-points) and 2.3 min (3,888 k-points, spin-polarised) on 16 vCPUs (AMD EPYC).", "VASP, r²SCAN ΔSCF core-level binding energy from a ground state and a core-hole run, 2 runs (32 atoms): 2.7 min (36 k-points) and 4.1 min (75 k-points, spin-polarised) on 16 vCPUs (AMD EPYC).", "Together these used 3.0 vCPU-hours.", "Its runs, timed or not, include those on its reference."]}}